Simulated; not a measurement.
{"formula": "Na2MoO4", "space_group": "Fd-3m", "property": "relaxed structure and ground state", "method": {"name": "r²SCAN", "program": "ABINIT 10.8.3", "in_general": "The crystal is relaxed with density functional theory in ABINIT, a plane-wave PAW code, using r²SCAN, a meta-GGA functional, with spin. DFT starts from a learned potential's guess (PET-MAD or PET-OMat) where that lies near the starting structure, and from the starting structure too where the guess goes far. A few collinear magnetic orders are tried wherever a moment survives, and the relaxation keeps the starting symmetry unless such an order lowers it. All this is at 0 K, for perfectly ordered crystals, without zero-point energy, spin–orbit coupling, a Hubbard U or long-range dispersion forces. ABINIT's PAW files are the JTH set, which was made with PBE.", "caveats": ["With this program's PAW files, the formation energies of some oxides, nitrides and fluorides lay 0.04 to 0.07 eV per atom from another program's in tests."]}, "structure": {"origin_choice": 2, "cell": {"a": 9.09}, "sites": [["Na", "16c", 0, 0, 0], ["Mo", "8b", 0.375, 0.375, 0.375], ["O", "32e", 0.2623, 0.2623, 0.2623]], "relaxed_in": "r²SCAN", "starting_structure": "a measured one from the Crystallography Open Database", "before_relaxation": {"space_group": "Fd-3m", "origin_choice": 2, "cell": {"a": 9.109}, "sites": [["Na", "16c", 0, 0, 0], ["Mo", "8b", 0.375, 0.375, 0.375], ["O", "32e", 0.2627, 0.2627, 0.2627]]}}, "values": {"volume_Å3_per_atom": 13.41, "density_g_per_cm3": 3.64, "formation_energy_eV_per_atom": -2.225, "band_gap_eV": 4.85, "least_direct_gap_eV": 4.86, "magnetic_order": "none"}, "measured": ["Measured at 298 K: a = 9.109 Å (Fortes, Acta Crystallographica E, 2015; COD 2240655). The relaxed volume is 0.6% smaller. In the measured cell, the relaxed fractional coordinates put every atom within 0.01 Å of its measured place."], "notes_on_the_results": {"notes": ["Relaxed Na₂MoO₄: space group Fd-3m, 14 atoms in the primitive cell, 13.41 Å³ per atom, 3.64 g/cm³", "Neighbours: Na has 6 O at 2.39 Å [NaO₆ octahedron, angles 85 to 95°]. Mo has 4 O at 1.77 Å [MoO₄ tetrahedron]. O has 1 Mo at 1.77 Å and 3 Na at 2.39 Å. The shortest Na–Na distance is 3.21 Å, Na–Mo 3.77 Å and Mo–Mo 3.94 Å.", "Formation energy: −2.225 eV per atom, from bcc Na (space group Im-3m), bcc Mo (space group Im-3m) and O₂ molecules.", "Magnetism: no moments survive from a start with parallel spins.", "Band gap (r²SCAN): 4.85 eV, indirect, from Γ to a point near k = (0.45, 0, 0). The least direct gap is 4.86 eV, at Γ. Here k is in the reciprocal axes of the conventional cell."]}, "run_times": {"this_calculation": ["ABINIT, r²SCAN single point, 2 runs (14 atoms): 1.9 min (3×3×3 k-mesh, spin-polarised, light settings) and 1.9 min (5×5×5 k-mesh) on 16 vCPUs.", "The learned potential PET-OMat, finite-difference Hessian to precondition DFT's relaxation (14 atoms): 13 s on 4 vCPUs (AMD EPYC).", "ABINIT, r²SCAN relaxation (14 atoms, 3×3×3 k-mesh, 3 steps): 3.8 min on 16 vCPUs (AMD EPYC).", "ABINIT, r²SCAN single point with band energies (14 atoms, 4×4×4 k-mesh, bands at 45 k-points): 2.5 min on 16 vCPUs (Intel Xeon).", "Together these used 2.7 vCPU-hours."]}}